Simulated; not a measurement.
{"about": "The threshold displacement energy is the least kinetic energy that one atom of a crystal has to be given for a defect to be left behind. It decides which ions and electrons damage the crystal in plasma etching, ion implantation and electron microscopy, and it depends strongly on the direction of the kick.", "case": "Si, bonded to 3 N and 1 O, in Si2N2O (sinoite structure), kicked in one direction (random direction 2, along [0.4 −1 0.14], 32° from pointing at a bonded neighbour)", "series": ["Displacing Si, bonded to 3 N and 1 O, in Si2N2O (sinoite structure), as the kick's direction (indexed in axes of about 8.9, 5.5 and 4.8 Å) changes", "Displacing an atom A, bonded to 3 X and 1 Z, in crystals A2X2Z of the sinoite structure, with the kick's direction fixed (random direction 2, along [0.4 −1 0.14], 32° from pointing at a bonded neighbour), as the crystal changes"], "method": "Born–Oppenheimer molecular dynamics in r²SCAN, in VASP (plane waves to 400 eV, the PAW files Si_GW, N_GW_new, O_GW_new, the Γ point alone, no spin, and Gaussian smearing of 0.1 eV), in a cell of 200 atoms at the lattice constants of r²SCAN. One atom of the relaxed crystal is given the kick, and our own velocity Verlet integrator moves the atoms on VASP's forces. Friction on the half of the atoms that lie farthest from the kick stands in for the rest of the crystal. A trajectory ends once every atom is back on a site of its own element, though not necessarily its first one, or once the damage has stopped changing. What is left is then relaxed, and counts as damage if an atom is still out of place and the cell lies over 0.5 eV above the perfect one. The kick is raised in strides of 20%, or more while no atom gets far, and the first stride that leaves damage is halved. Where an atom first went over 1.8 bonds and came back, at under two thirds of the threshold, the kicks 9.5% on either side are tried too.", "limits": "The nuclei are classical and start at rest, with no thermal or zero-point motion, which would blur the threshold. The electrons stay in their lowest state without spin, so excited states and doping play no part. The cell as a whole is neutral, though a vacancy and an interstitial in it can take opposite charges. Damage counts as lasting if it's still there at the end, however small the barrier to its healing, so much of it may not survive at room temperature. A stronger kick doesn't always leave more damage, and a narrow window of damage can be missed between the kicks that were tried, or below them.", "tests_of_the_method": "The cell's size, the friction and the rules for ending a trajectory were tested without DFT, on 180 thresholds in eight classical models of Si, diamond, SiC, GaN, CdTe, quartz and MgO, against longer runs in cells of about 4,000 atoms with no friction, and with the damage relaxed in both. Of the thresholds for any damage, 60% were the same and 86% within 20%, but 8% differed by over a factor of 1.5, and those for a vacancy and an interstitial did about as well. In the same models a search in steps of 9.5% found a lower window of damage in a tenth of the cases, a median 30% lower. The PAW files' errors at short range are from two free atoms' energy in r²SCAN, in VASP at 400 eV, less that with all electrons, in PySCF. Of 24 relaxed vacancy–interstitial pairs that were drawn at random (in Al2O3, AlN, GaAs, Ge, MgO, Si3N4, SiC, SiGe, SiO2), and run for 0.5 ps at about 250 K, 24 lasted. ", "lab_check": "In oxides this method missed its check against measurements. It sets r²SCAN's least threshold for a vacancy and an interstitial, over 10 to 16 directions, against one study's least threshold for each atom, as measured by irradiation with electrons: Al in Al2O3, 16.4 against 18 eV (−9%, Radiation Effects 74, 181 (1983)); O in Al2O3, 21.6 against 76 eV (−72%, Radiation Effects 74, 181 (1983)); O in MgO, 19.7 against 49 eV (−60%, J. Chem. Phys. 90, 807 (1989)). Other measurements for O in Al2O3 run from 40 to 90 eV. The median error is 60%, against a pass mark of 25%. Of the 3 pairs whose measured values differ by a factor of 1.5 or more, 3 are in the right order, against a mark of 80%, and the error in their log ratios is 81% of those ratios' size, against a mark of 50%. That is 3 of the 6 atoms that were planned, and the rest were left out for their cost and their little use in chips. Our damage may be among any element and has to last only a picosecond or less, whereas a measurement is put down to one element, and sees only defects that last far longer. The cause of the miss isn't known. These lowest pairs were each run for 0.5 ps at about 280 K and at 890 K. That of O in Al2O3 healed in one of its two runs, but the next lowest, at 23.7 eV, lasted, as did the other two.", "crystal_in_r²SCAN": {"name": "Si2N2O (sinoite structure)", "axes_in_which_directions_are_indexed_Å": {"a": [8.882, 0.0, 0.0], "b": [0.0, 5.493, 0.0], "c": [0.0, 0.0, 4.853]}, "volume_per_atom_Å³": 11.84, "masses_Da": {"Si": 28.08, "N": 14.01, "O": 16.0}, "shortest_distance_between_the_supercell's_images_Å": 14.3, "the_struck_atom's_bonds_Å": {"O": [1.63], "N": [1.72, 1.72, 1.73]}, "the_struck_atom's_Bader_charge": 3.12, "mean_Bader_charges": {"Si": 3.12, "N": -2.3, "O": -1.63}}, "direction": {"name": "random direction 2, along [0.4 −1 0.14], 32° from pointing at a bonded neighbour", "unit_vector": [0.542, -0.834, 0.104], "atoms_near_its_line": [{"element": "N", "ahead_Å": 1.46, "aside_Å": 0.92}, {"element": "N", "ahead_Å": 2.85, "aside_Å": 1.52}, {"element": "Si", "ahead_Å": 3.0, "aside_Å": 0.51}, {"element": "O", "ahead_Å": 4.11, "aside_Å": 1.0}]}, "threshold_displacement_energy_in_r²SCAN": {"for_any_lasting_damage": {"eV": 53.8, "between_eV": [51.4, 56.3]}, "for_a_vacancy_and_an_interstitial": {"eV": 59.0, "between_eV": [56.3, 61.6]}, "about": "Each is the middle of the two kicks that it lies between. The second needs an empty site: one that is left over when as many sites as possible are each given an atom of their own, within 0.8 of their shortest bond, or 0.65 for an atom of another element that has a nearer site. In this open network, an atom with up to four neighbours also fills its first site while it keeps half of them, and has no bond to its own element. And a left-over site with up to four neighbours counts as empty only if the changes in all the atoms' coordination numbers, taken without sign and with 2 more for each bond between anions, add up to more than its own number of neighbours. Otherwise the network is taken to have only switched bonds. The second is usually sought up to three times the first, or 153 eV. The first also counts switched bonds and swapped atoms, if they cost over 0.5 eV. Either counts damage among any of the crystal's elements, and not only the struck one."}, "kicks_tried_in_r²SCAN": [{"kick_eV": 11.9, "outcome": "no damage: the crystal healed", "farthest_move_of_the_struck_atom_Å": 0.94, "most_kinetic_energy_of_another_atom_eV": 2.8, "fs": 93, "steps": 39, "drift_in_energy_as_percent_of_the_kick": 1.5}, {"kick_eV": 17.2, "outcome": "no damage: the crystal healed", "farthest_move_of_the_struck_atom_Å": 1.26, "most_kinetic_energy_of_another_atom_eV": 4.1, "fs": 129, "steps": 58, "drift_in_energy_as_percent_of_the_kick": 1.8}, {"kick_eV": 20.6, "outcome": "no damage: the crystal healed", "farthest_move_of_the_struck_atom_Å": 1.41, "most_kinetic_energy_of_another_atom_eV": 4.8, "fs": 125, "steps": 59, "drift_in_energy_as_percent_of_the_kick": 1.3}, {"kick_eV": 24.8, "outcome": "no damage: the crystal healed", "farthest_move_of_the_struck_atom_Å": 1.56, "most_kinetic_energy_of_another_atom_eV": 5.8, "fs": 112, "steps": 58, "drift_in_energy_as_percent_of_the_kick": 1.0}, {"kick_eV": 29.7, "outcome": "no damage: the crystal healed", "farthest_move_of_the_struck_atom_Å": 1.68, "most_kinetic_energy_of_another_atom_eV": 6.8, "fs": 198, "steps": 97, "drift_in_energy_as_percent_of_the_kick": 0.4}, {"kick_eV": 35.7, "outcome": "no damage: the crystal healed", "farthest_move_of_the_struck_atom_Å": 1.81, "most_kinetic_energy_of_another_atom_eV": 7.9, "fs": 184, "steps": 97, "drift_in_energy_as_percent_of_the_kick": -0.1}, {"kick_eV": 42.8, "outcome": "no damage: the crystal healed", "farthest_move_of_the_struck_atom_Å": 1.94, "most_kinetic_energy_of_another_atom_eV": 9.1, "fs": 206, "steps": 115, "drift_in_energy_as_percent_of_the_kick": 0.1}, {"kick_eV": 51.4, "outcome": "no damage: the crystal healed", "farthest_move_of_the_struck_atom_Å": 2.38, "most_kinetic_energy_of_another_atom_eV": 10.3, "fs": 244, "steps": 133, "drift_in_energy_as_percent_of_the_kick": 0.1}, {"kick_eV": 56.3, "outcome": "damage with no empty site (atoms between sites or sharing one: 3 Si)", "farthest_move_of_the_struck_atom_Å": 2.62, "most_kinetic_energy_of_another_atom_eV": 10.9, "fs": 579, "steps": 246, "drift_in_energy_as_percent_of_the_kick": 0.0}, {"kick_eV": 61.6, "outcome": "damage (empty sites: 1 N; atoms between sites or sharing one: 1 N and 1 O and 4 Si)", "farthest_move_of_the_struck_atom_Å": 2.86, "most_kinetic_energy_of_another_atom_eV": 11.7, "fs": 478, "steps": 194, "drift_in_energy_as_percent_of_the_kick": -0.1}], "course_of_the_weakest_damaging_kick_in_r²SCAN": {"kick_eV": 56.3, "columns": ["fs", "the struck atom's distance from its site, Å", "its kinetic energy, eV", "the cell's potential energy, eV"], "rows": [[3.44, 0.65, 45.07, 10.31], [5.24, 0.95, 34.7, 15.44], [7.24, 1.23, 28.68, 15.67], [11.14, 1.7, 18.07, 25.1], [17.09, 2.11, 2.65, 29.82], [24.18, 2.19, 0.33, 31.78], [36.96, 2.33, 0.44, 36.94], [55.3, 2.62, 0.01, 43.69], [83.28, 2.36, 0.21, 40.25], [123.46, 1.56, 0.84, 34.02], [184.81, 1.53, 0.32, 28.47], [275.46, 1.2, 0.85, 21.89], [413.24, 1.22, 0.19, 16.78]], "highest_potential_energy": {"eV": 43.69, "as_percent_of_the_kick": 78, "fs": 55.3, "the_struck_atom's_distance_from_its_site_Å": 2.62}, "most_kinetic_energy_of_another_atom": {"element": "N", "eV": 10.94, "fs": 8.0}, "closest_approaches_Å": {"N–N": 1.93, "N–O": 1.99, "N–Si": 1.21, "O–O": 2.13, "O–Si": 1.32, "Si–Si": 1.67}, "error_of_the_PAW_files_for_two_free_atoms_that_close_as_percent_of_the_kick": {"N–Si": 0.0, "O–Si": 0.2, "Si–Si": 0.0}}, "what_it_leaves_in_r²SCAN": {"kick_eV": 56.3, "the_struck_atom_ends": "between sites, 1.2 Å from its start", "empty_sites": [], "atoms_out_of_place": 3, "those_atoms": [{"atom": "another Si (number 3)", "moved_Å": 1.26, "nearest_site": "Si", "from_that_site_Å": 1.26, "neighbours_Å": [["O", 1.62], ["N", 1.7], ["N", 1.72], ["N", 1.8], ["Si", 2.41]]}, {"atom": "the struck Si (number 0)", "moved_Å": 1.22, "nearest_site": "Si", "from_that_site_Å": 1.22, "neighbours_Å": [["O", 1.65], ["N", 1.68], ["N", 1.72], ["N", 1.78], ["Si", 2.42]]}, {"atom": "another Si (number 101)", "moved_Å": 1.19, "nearest_site": "Si", "from_that_site_Å": 1.19, "neighbours_Å": [["O", 1.63], ["N", 1.71], ["N", 1.72], ["N", 1.79], ["Si", 2.43]]}], "atoms_that_took_a_like_atom's_site": 0, "stored_as_percent_of_the_kick": 9}, "energies_by_method": {"about": "Single points in VASP, without spin, on the r²SCAN structures from the kick of 56.3 eV, each less the perfect cell's energy in the same method. They show how far the methods agree on the energies behind the threshold, and aren't thresholds themselves.", "potential_energy_of_its_highest_frame": {"r²SCAN": {"eV": 43.69}, "PBEsol": {"eV": 40.62, "percent_over_r²SCAN": -7.0}, "RPBE": {"eV": 40.6, "percent_over_r²SCAN": -7.1}, "HSE06": {"eV": 44.85, "percent_over_r²SCAN": 2.7}, "with_other_settings": {"r²SCAN on four k-points": {"eV": 43.69, "percent_over_r²SCAN": 0.0}}, "the_methods_agree_on_its_sign": true}, "spin": "In r²SCAN, a start from parallel moments on the atoms around the damage finds no lower state with spin."}, "projectiles_from_r²SCAN's_threshold_for_any_damage": {"about": "The least energy with which each could hand a free atom of this element 53.8 eV, in one head-on collision. These aren't a real ion's thresholds: it loses energy on its way in and pushes on several atoms at once, but in a compound can hand on more by way of another element's atom.", "ions_eV": {"H": 402.0, "He": 123.0, "B": 67.0, "F": 55.9, "Ar": 55.5, "As": 67.8, "Xe": 92.7}, "electron_keV": 471.0}, "structures": {"about": "Lengths are in Å, positions are Cartesian, and atoms are counted from 0.", "primitive_cell": {"symbols": ["Si", "Si", "Si", "Si", "N", "N", "N", "N", "O", "O"], "cell": [[4.4412, -2.7465, 0.0], [4.4412, 2.7465, 0.0], [0.0, 0.0, 4.8528]], "positions": [[1.5688, -0.8306, 0.0012], [7.3137, 0.8306, 2.4276], [7.3137, -0.8306, 0.0012], [1.5688, 0.8306, 2.4276], [1.9322, -0.6825, 1.6759], [6.9502, 0.6825, 4.1023], [6.9502, -0.6825, 1.6759], [1.9322, 0.6825, 4.1023], [4.4412, 1.5741, 4.5989], [4.4412, -1.5741, 2.1725]]}, "struck_atom_of_the_primitive_cell": 0, "supercell_in_primitive_vectors": [[2, 0, 2], [-2, -1, 1], [2, -2, -2]], "struck_atom_of_the_supercell": {"number": 0, "starts_at": [-7.313, -0.829, 4.854]}, "supercell_after_the_kick_of_56.3_eV": {"symbols": ["Si", "Si", "Si", "Si", "N", "N", "N", "N", "O", "O", "Si", "Si", "Si", "Si", "N", "N", "N", "N", "O", "O", "Si", "Si", "Si", "Si", "N", "N", "N", "N", "O", "O", "Si", "Si", "Si", "Si", "N", "N", "N", "N", "O", "O", "Si", "Si", "Si", "Si", "N", "N", "N", "N", "O", "O", "Si", "Si", "Si", "Si", "N", "N", "N", "N", "O", "O", "Si", "Si", "Si", "Si", "N", "N", "N", "N", "O", "O", "Si", "Si", "Si", "Si", "N", "N", "N", "N", "O", "O", "Si", "Si", "Si", "Si", "N", "N", "N", "N", "O", "O", "Si", "Si", "Si", "Si", "N", "N", "N", "N", "O", "O", "Si", "Si", "Si", "Si", "N", "N", "N", "N", "O", "O", "Si", "Si", "Si", "Si", "N", "N", "N", "N", "O", "O", "Si", "Si", "Si", "Si", "N", "N", "N", "N", "O", "O", "Si", "Si", "Si", "Si", "N", "N", "N", "N", "O", "O", "Si", "Si", "Si", "Si", "N", "N", "N", "N", "O", "O", "Si", "Si", "Si", "Si", "N", "N", "N", "N", "O", "O", "Si", "Si", "Si", "Si", "N", "N", "N", "N", "O", "O", "Si", "Si", "Si", "Si", "N", "N", "N", "N", "O", "O", "Si", "Si", "Si", "Si", "N", "N", "N", "N", "O", "O", "Si", "Si", "Si", "Si", "N", "N", "N", "N", "O", "O"], "cell": [[8.8825, -5.4931, 9.7056], [-13.3237, 2.7465, 4.8528], [0.0, -10.9861, -9.7056]], "positions": [[-7.36, -1.9, 5.45], [-1.55, 0.84, 7.27], [-1.54, -0.86, 4.86], [-7.48, 0.87, 6.03], [-6.92, -0.66, 6.51], [-1.89, 0.68, 8.95], [-1.89, -0.69, 6.54], [-6.56, 0.38, 8.94], [-4.37, 1.64, 9.41], [-4.4, -1.2, 7.32], [-7.32, -6.39, -0.06], [-1.59, -4.66, 2.44], [-1.57, -6.31, 0.0], [-7.3, -4.73, 2.35], [-6.96, -6.25, 1.6], [-1.92, -4.79, 4.13], [-1.94, -6.17, 1.68], [-6.89, -4.97, 3.97], [-4.4, -4.08, 4.68], [-4.45, -7.11, 2.15], [-2.88, -3.58, 0.0], [2.89, -1.92, 2.38], [2.91, -3.67, 0.06], [-2.89, -1.92, 2.44], [-2.55, -3.44, 1.68], [2.58, -2.03, 4.08], [2.48, -3.44, 1.7], [-2.53, -2.07, 4.12], [0.03, -1.24, 4.58], [-0.03, -4.29, 2.18], [-2.87, -3.58, 4.89], [2.87, -1.91, 7.3], [2.85, -3.55, 4.86], [-2.89, -1.84, 7.35], [-2.58, -3.37, 6.59], [2.52, -2.07, 8.98], [2.48, -3.41, 6.54], [-2.48, -2.07, 9.0], [0.01, -1.18, 9.46], [-0.03, -4.27, 7.06], [-2.87, -3.58, 9.74], [2.93, -1.86, 12.08], [2.87, -3.58, 9.76], [-2.88, -1.93, 12.15], [-2.53, -3.46, 11.42], [2.69, -1.87, 13.77], [2.51, -3.42, 11.45], [-2.48, -2.09, 13.82], [0.05, -1.21, 14.26], [-0.01, -4.32, 11.87], [1.6, -0.87, 0.0], [7.29, 0.79, 2.39], [7.46, -0.65, -0.13], [1.58, 0.83, 2.42], [1.91, -0.69, 1.68], [6.89, 0.57, 4.05], [7.0, -0.65, 1.52], [1.91, 0.69, 4.1], [4.42, 1.57, 4.54], [4.41, -1.57, 1.85], [-2.81, -9.07, -4.89], [2.88, -7.41, -2.43], [2.87, -9.07, -4.87], [-2.88, -7.41, -2.44], [-2.51, -8.93, -3.2], [2.52, -7.55, -0.75], [2.53, -8.92, -3.19], [-2.47, -7.55, -0.77], [0.0, -6.66, -0.26], [0.01, -9.78, -2.7], [-2.81, -9.05, 0.0], [2.8, -7.41, 2.45], [2.87, -9.07, 0.0], [-2.87, -7.42, 2.43], [-2.48, -8.92, 1.68], [2.47, -7.53, 4.13], [2.47, -8.91, 1.67], [-2.52, -7.55, 4.11], [-0.02, -6.67, 4.62], [-0.01, -9.83, 2.15], [-2.86, -9.08, 4.85], [2.86, -7.38, 7.31], [2.86, -9.03, 4.86], [-2.87, -7.4, 7.29], [-2.5, -8.91, 6.53], [2.5, -7.54, 8.98], [2.52, -8.9, 6.55], [-2.49, -7.55, 8.96], [0.01, -6.66, 9.5], [0.01, -9.79, 7.03], [1.57, -6.32, -4.85], [7.28, -4.68, -2.4], [7.31, -6.33, -4.87], [1.56, -4.67, -2.42], [1.93, -6.18, -3.18], [6.96, -4.97, -0.77], [6.95, -6.19, -3.2], [1.93, -4.82, -0.75], [4.46, -4.25, 0.04], [4.45, -7.08, -2.69], [1.56, -6.33, 0.0], [7.42, -3.63, 3.01], [7.35, -6.51, -0.11], [1.53, -4.66, 2.45], [1.89, -6.17, 1.69], [6.92, -4.82, 4.15], [6.57, -6.12, 1.38], [1.9, -4.78, 4.13], [4.42, -3.89, 4.64], [4.36, -7.09, 2.22], [1.54, -6.3, 4.89], [7.31, -4.71, 7.3], [7.32, -6.33, 4.81], [1.54, -4.64, 7.32], [1.91, -6.15, 6.56], [6.97, -4.86, 8.98], [6.97, -6.21, 6.51], [1.92, -4.8, 8.99], [4.44, -3.94, 9.5], [4.44, -7.04, 7.05], [1.57, -6.3, 9.77], [7.35, -4.69, 12.13], [7.35, -6.37, 9.71], [1.53, -4.64, 12.27], [1.92, -6.15, 11.46], [7.02, -4.83, 13.81], [6.98, -6.21, 11.39], [1.78, -4.53, 13.97], [4.52, -3.93, 14.15], [4.42, -7.06, 11.91], [5.98, -3.64, 4.97], [11.76, -1.93, 7.29], [11.78, -3.57, 4.88], [6.01, -1.94, 7.31], [6.29, -3.5, 6.64], [11.42, -2.07, 8.97], [11.39, -3.44, 6.55], [6.39, -2.1, 8.97], [8.91, -1.21, 9.43], [8.88, -4.31, 7.05], [1.59, -11.82, -4.87], [7.3, -10.22, -2.48], [7.36, -11.92, -4.91], [1.58, -10.15, -2.44], [1.94, -11.67, -3.18], [6.93, -10.39, -0.8], [6.95, -11.75, -3.23], [1.92, -10.29, -0.76], [4.43, -9.45, -0.26], [4.44, -12.55, -2.65], [1.58, -11.8, 0.0], [7.32, -10.14, 2.4], [7.34, -11.86, -0.01], [1.56, -10.14, 2.43], [1.96, -11.63, 1.66], [6.93, -10.3, 4.07], [7.0, -11.67, 1.66], [1.89, -10.24, 4.11], [4.42, -9.37, 4.57], [4.5, -12.57, 2.05], [1.6, -11.77, 4.83], [7.29, -10.15, 7.26], [7.31, -11.8, 4.84], [1.58, -10.16, 7.28], [1.94, -11.67, 6.52], [6.94, -10.3, 8.95], [6.93, -11.66, 6.51], [1.95, -10.34, 8.94], [4.44, -9.41, 9.42], [4.43, -12.58, 7.04], [6.01, -9.15, -0.05], [11.72, -7.37, 2.46], [11.74, -9.06, 0.02], [5.94, -7.38, 2.35], [6.39, -8.91, 1.62], [11.39, -7.56, 4.13], [11.37, -8.89, 1.69], [6.39, -7.55, 4.02], [8.89, -6.66, 4.57], [8.89, -9.79, 2.18], [6.0, -9.05, 4.81], [11.76, -7.43, 7.3], [11.76, -9.07, 4.87], [6.01, -7.41, 7.27], [6.36, -8.92, 6.5], [11.48, -7.62, 9.0], [11.38, -8.93, 6.54], [6.38, -7.57, 8.95], [8.92, -6.72, 9.43], [8.87, -9.82, 7.02], [6.02, -14.6, 0.01], [11.77, -12.9, 2.42], [11.8, -14.58, 0.0], [6.05, -12.91, 2.39], [6.4, -14.44, 1.68], [11.39, -13.05, 4.09], [11.43, -14.42, 1.67], [6.4, -13.05, 4.08], [8.88, -12.13, 4.59], [8.9, -15.29, 2.14]]}}, "run_times": ["r²SCAN relaxation of the crystal's own cell in VASP (10 atoms): 422 s on 16 vCPUs (Intel Xeon).", "r²SCAN relaxation in VASP (200 atoms): 617 s on 32 vCPUs (Intel Xeon).", "a leg of a r²SCAN trajectory in VASP, 27 runs (200 atoms): 957 to 4,134 s each on 32 vCPUs (AMD EPYC, Intel Xeon).", "r²SCAN relaxation after a trajectory, in VASP, 2 runs (200 atoms): 1,031 to 1,037 s each on 32 vCPUs (AMD EPYC).", "single points in VASP (r²SCAN, PBEsol, RPBE), 3 runs (200 atoms): 303 to 465 s each on 32 vCPUs (AMD EPYC).", "single point in VASP (r²SCAN), 4 runs (200 atoms): 479 to 1,313 s each on 32 vCPUs (AMD EPYC, Intel Xeon).", "single points in VASP (r²SCAN, HSE06), 3 runs (200 atoms): 1,570 to 1,911 s each on 32 vCPUs (AMD EPYC, Intel Xeon).", "r²SCAN single point in VASP, with Bader's charges by critic2 (200 atoms): 233 s on 32 vCPUs (AMD EPYC)."]}